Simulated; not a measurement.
{"property": "binding energies and charge levels of a defect pair", "host": "4H-SiC", "formula": "SiC", "space_group": "P6_3mc", "defect": "an interstitial F next to an interstitial F", "symbol": "F_i–F_i", "method": "The defects' values and the gaps are calculated by DFT, and not measured. The main ones are the hybrid HSE06's, with r²SCAN's beside them where those were obtained. The program is the DFT code, a plane-wave PAW code, at 420 eV, with one mean-value k-point in each supercell. In every functional the cell is held at r²SCAN's lattice, and the host's sites and the distances between them are r²SCAN's. At each charge r²SCAN relaxed many starts in the small cell (sites, bonds made or broken, spins and random moves), and the best of those in the main cell. HSE06 then relaxed the best few at the charges that might be stable, with further starts where a carrier might settle on one atom. In the main cell the lowest states' energies add r²SCAN's change from that k-point to a 2×2×2 mesh. Charged cells have Kumagai and Oba's correction (Phys. Rev. B 89, 195205), by our own code, with the static permittivity. Band edges are the perfect crystal's in the same functional, a hybrid's from a coarse mesh plus r²SCAN's change to a fine one, and they aren't shifted to the measured gap. As a check of the size, r²SCAN's lowest structures were relaxed again in the large cell. There is no spin–orbit coupling, dispersion term or vibrational energy. Each run's spin is collinear and fixed. Open shells with no net spin were tried only on dangling bonds in a covalent crystal, or where some moments had turned over by themselves. Holes on separate anions were mostly tried only with parallel spins, so their net spin is undecided.", "known_error": "Against 60 measured levels of pairs, most of them in Si and none a deep one in an oxide, this method's HSE06 missed by 0.09 eV on average and by at most 0.42, so close levels or spins may be in the wrong order, and 14 of the 60 came out metastable or at or beyond a band's edge. Against 18 measured binding energies HSE06 missed by 0.21 eV on average and by at most 0.74, nearly always binding too strongly. Other functionals' values weren't checked against measurements. Levels in wide-gap oxides and nitrides are probably less sure, since they move with the share of exact exchange. The large cell moved about 95% of r²SCAN's levels and bindings by 0.09 eV or less, though it tends to move a layered host's further. Searching 61 defects again, with three times the random moves, found a lower state in HSE06 for 5 of them, by 0.2 to 0.5 eV, and at 7 of 183 stable charges.", "definitions": "The two parts are nearest neighbours of their kinds of site, and an interstitial lies beside its partner or on an atom beside it. A binding energy is the separate parts' energy less the pair's, so it's positive where they attract. At a fixed charge the parts share it in the cheapest way that their counted states allow, which may leave a hole (h⁺) or an electron (e⁻) to the crystal. At a given Fermi level each has its own stable charge, and electrons come and go at that level. A neutral defect is the lowest of its neutral state and its charged ones with their carriers given to the crystal, at the band's edge or self-trapped. Each charge has the lowest sites, shape and spin that were found for it, so a level may join states on unlike sites. Levels are thermodynamic. Stable charges, structures and unlabelled values are HSE06's. A level at or just beyond an edge is of a localised state, and may lie inside the real gap, above all where HSE06's is too narrow. Another functional's values are for the same charges, from its own valence band, and may lie outside its own gap. They're left out where no such state was obtained in it, or its lowest isn't counted. A state isn't counted if a carrier has over 30% of its weight spread on the far half of the atoms, so shallow, hydrogen-like levels are missing, and such a donor or acceptor shows as charged across the gap. Nor is one in which the host breaks down at an extreme charge, by joining its anions with more holes than the parts bring or by further atoms leaving their sites, though most that have a milder charge's shape do count, as do most pairs with v_O at +2. Such states weren't searched in full. A state's energy is its cell's less the perfect cell's, with its electrons exchanged at the valence band's top and no reservoir for its atoms. Its nearest atoms are in Å from its middle. An atom's moment is the spin in its share of the cell, which can be a neighbour's dangling bond's. A small v is a vacancy.", "notes_with_values_in_HSE06_unless_they_name_another_method": ["Some of these results are doubtful; see the notes after them."], "band_gap_eV": {"HSE06": 3.14, "r2SCAN": 2.6}, "binding_energies": {"at_fixed_charge": [{"reaction": "F_i(+1) + F_i(+1) → F_i–F_i(+2)", "binding_eV": {"HSE06": 1.38, "r2SCAN": 1.57, "r2SCAN_in_the_large_cell": 1.61}}, {"reaction": "F_i(-1) + F_i(+1) → F_i–F_i(0)", "binding_eV": {"HSE06": 1.7, "r2SCAN": 1.76, "r2SCAN_in_the_large_cell": 1.77}}, {"reaction": "F_i(-1) + F_i(-1) → F_i–F_i(-2)", "binding_eV": {"HSE06": -0.43, "r2SCAN": -0.42, "r2SCAN_in_the_large_cell": -0.39}}], "by_fermi_level_in_HSE06": [{"fermi_level": "the valence band's top", "reaction": "F_i(+1) + F_i(+1) → F_i–F_i(+2)", "binding_eV": {"HSE06": 1.38}}, {"fermi_level": "mid-gap", "reaction": "F_i(-1) + F_i(-1) → F_i–F_i(0) + 2 e⁻", "binding_eV": {"HSE06": 0.44}}, {"fermi_level": "the conduction band's bottom", "reaction": "F_i(-1) + F_i(-1) → F_i–F_i(-2)", "binding_eV": {"HSE06": -0.43}}], "between_neutral_defects_in_HSE06": {"binding_eV": {"HSE06": 3.58}, "with_their_carriers_in_the_crystal": ["F_i(-1)"]}}, "stable_charges_in_HSE06": [2, 0, -2], "charge_transition_levels": [{"transition": "(+2/0)", "above_valence_band_eV": {"HSE06": 0.78, "r2SCAN": 0.4, "r2SCAN_in_the_large_cell": 0.42}, "below_conduction_band_in_HSE06_eV": 2.36}, {"transition": "(0/-2)", "above_valence_band_eV": {"HSE06": 2.01, "r2SCAN": 1.58, "r2SCAN_in_the_large_cell": 1.59}, "below_conduction_band_in_HSE06_eV": 1.13}], "levels_of_metastable_charges_between": [{"transition": "(+2/+1)", "above_valence_band_eV": {"HSE06": 1.39, "r2SCAN": 0.99}, "below_conduction_band_in_HSE06_eV": 1.75}, {"transition": "(+1/0)", "above_valence_band_eV": {"HSE06": 0.16, "r2SCAN": -0.18}, "below_conduction_band_in_HSE06_eV": 2.98}, {"transition": "(0/-1)", "above_valence_band_eV": {"HSE06": 2.01, "r2SCAN": 1.48, "r2SCAN_in_the_large_cell": 1.48}, "below_conduction_band_in_HSE06_eV": 1.13}, {"transition": "(-1/-2)", "above_valence_band_eV": {"HSE06": 2.0, "r2SCAN": 1.69, "r2SCAN_in_the_large_cell": 1.7}, "below_conduction_band_in_HSE06_eV": 1.14}], "parts_alone": {"F_i": {"stable_charges_in_HSE06": [1, -1], "charge_transition_levels": [{"transition": "(+1/-1)", "above_valence_band_eV": {"HSE06": 0.94, "r2SCAN": 0.5, "r2SCAN_in_the_large_cell": 0.51}, "below_conduction_band_in_HSE06_eV": 2.2}]}}, "states": [{"method": "HSE06, with r²SCAN's change to the finer mesh in its energy", "charge": 2, "stable_for_fermi_levels_eV": [0.0, 0.78], "net_spin_μB": 0, "structure": "One F lies between the sites, with 2 Si at 1.75 to 1.78 Å and 1 F at 2.05 Å. One F lies between the sites, with 2 Si at 1.67 to 1.84 Å and 1 F at 2.05 Å. One C lies 0.81 Å from a 4-fold site of C, with 1 C at 1.36 Å and 2 Si at 1.72 to 1.81 Å. A 4-fold site of C is empty, 1.04 Å from the F, 1.02 Å from the F and 3.47 Å from the C. Of the host's other atoms, these have drawn apart: Si–C from 1.89 to 2.97 Å.", "energy_eV": {"HSE06": -1610.179}, "of_which_Kumagai_Oba_correction_eV": 0.861, "nearest_atoms": ["C 1.69 -2.01 0.32", "F -1.29 0.25 -0.70", "F 0.14 1.13 0.47", "C 0.51 -1.70 -0.27", "Si -0.44 2.69 0.69", "Si 2.91 -3.17 0.67", "Si -2.36 -0.41 0.53", "Si -0.64 0.59 -2.32", "Si 1.28 -0.29 0.70", "C 1.06 3.38 -0.09", "C -3.72 0.63 -0.11", "C -2.15 1.54 -2.69", "C -0.54 2.47 2.51", "C 4.21 -2.06 -0.10", "Si -0.69 -2.94 0.52", "Si 0.91 -2.02 -2.12", "C 2.60 -2.99 2.52", "C 2.63 0.66 -0.09", "C -0.62 -1.18 -2.75", "C -2.22 -2.10 -0.13", "C 1.02 -0.26 2.51"], "next_state_found": {"method": "HSE06", "higher_by_eV": {"HSE06": 0.69}, "net_spin_μB": 2, "structure": "One F lies between the sites, with 2 Si at 1.75 to 1.77 Å and 1 F at 2.05 Å. One F lies between the sites, with 2 Si at 1.68 to 1.70 Å and 1 F at 2.05 Å. One C lies 0.97 Å from a 4-fold site of C, with 1 C at 1.36 Å and 1 Si at 1.70 Å. Of the host's other atoms, these have drawn apart: Si–C from 1.89 to 2.78 Å. Its largest moments, in μB, are 1.04 on C and 0.23 on C."}}, {"method": "HSE06, with r²SCAN's change to the finer mesh in its energy", "charge": 1, "stable_for_fermi_levels_eV": null, "net_spin_μB": 1, "structure": "One F lies between the sites, with 2 Si at 1.75 to 1.78 Å and 1 F at 2.05 Å. One F lies between the sites, with 2 Si at 1.66 to 1.90 Å and 1 F at 2.05 Å. One C lies 0.78 Å from a 4-fold site of C, with 1 C at 1.41 Å and 2 Si at 1.69 to 1.78 Å. A 4-fold site of C is empty, 1.05 Å from the F, 1.00 Å from the F and 3.49 Å from the C. Of the host's other atoms, these have drawn apart: Si–C from 1.89 to 3.01 Å. Its largest moments, in μB, are 0.54 on C.", "energy_eV": {"HSE06": -1608.785}, "of_which_Kumagai_Oba_correction_eV": 0.272}, {"method": "HSE06, with r²SCAN's change to the finer mesh in its energy", "charge": 0, "stable_for_fermi_levels_eV": [0.78, 2.01], "net_spin_μB": 0, "structure": "One F lies between the sites, with 3 Si at 1.84 to 2.06 Å, 1 F at 2.13 Å and 5 C at 2.30 to 2.34 Å. One F lies between the sites, with 1 C at 1.53 Å and 1 Si at 1.67 Å. Those two atoms are 2.13 Å apart. Of the host's other atoms, these have drawn apart: C–Si from 1.89 to 2.96 Å.", "energy_eV": {"HSE06": -1608.625}, "of_which_Kumagai_Oba_correction_eV": 0, "nearest_atoms": ["F -0.44 0.80 0.55", "F 0.44 -0.80 -0.55", "C 1.44 0.34 -0.77", "Si -1.01 -0.95 0.28", "Si 0.93 1.94 0.11", "Si -2.14 1.86 0.10", "C -0.74 -2.68 -0.49", "C -0.68 -0.88 2.11", "C -2.32 0.05 -0.56", "C 0.98 1.92 2.02", "C -0.62 2.84 -0.57", "Si 2.69 -0.76 0.08", "Si 1.06 0.18 -2.59", "C -2.16 1.88 2.01", "Si 0.92 0.10 2.61"], "next_state_found": {"method": "HSE06, with r²SCAN's change to the finer mesh in its energy", "higher_by_eV": {"HSE06": 0.09}, "net_spin_μB": 0, "structure": "One F lies between the sites, with 3 Si at 1.82 to 2.07 Å, 1 F at 2.09 Å and 5 C at 2.30 to 2.35 Å. One F lies between the sites, with 1 C at 1.51 Å and 1 Si at 1.69 Å. Those two atoms are 2.09 Å apart. Of the host's other atoms, these have drawn apart: Si–C from 1.89 to 2.94 Å."}}, {"method": "HSE06, with r²SCAN's change to the finer mesh in its energy", "charge": -1, "stable_for_fermi_levels_eV": null, "net_spin_μB": 1, "structure": "One F lies between the sites, with 2 Si at 1.69 to 2.18 Å and 1 C at 2.21 Å. One F lies between the sites, with 2 Si at 1.70 to 2.19 Å and 1 C at 2.21 Å. Those two atoms are 2.22 Å apart. Of the host's other atoms, these have drawn apart: Si–C from 1.89 to 2.94 Å. Its largest moments, in μB, are 0.70 on C.", "energy_eV": {"HSE06": -1606.615}, "of_which_Kumagai_Oba_correction_eV": 0.048}, {"method": "HSE06, with r²SCAN's change to the finer mesh in its energy", "charge": -2, "stable_for_fermi_levels_eV": [2.01, 3.14], "net_spin_μB": 0, "structure": "One F lies between the sites, with 3 Si at 1.84 to 1.91 Å and 6 C at 2.25 to 2.30 Å. One F lies between the sites, with 3 Si at 1.84 to 1.91 Å and 6 C at 2.25 to 2.31 Å. Those two atoms are 3.13 Å apart.", "energy_eV": {"HSE06": -1604.614}, "of_which_Kumagai_Oba_correction_eV": 0.416, "nearest_atoms": ["F -0.78 -1.35 0.00", "F 0.78 1.35 0.00", "Si 2.28 2.20 -0.64", "Si -0.76 -3.08 -0.64", "Si -0.74 2.22 -0.66", "Si -2.29 -0.47 -0.66", "Si 0.77 -0.44 -0.65", "C -2.37 -0.42 1.29", "C -0.83 2.26 1.29", "C -0.77 -3.20 1.30", "C 2.39 2.26 1.30", "C 0.84 -0.49 1.34", "C 0.78 3.20 -1.34", "C -2.38 -2.28 -1.34", "C 2.39 0.41 -1.33", "C 0.85 -2.27 -1.33", "C -0.83 0.48 -1.40", "Si -2.30 -2.23 1.88", "Si 0.77 3.11 1.88", "Si -0.77 0.44 1.89", "Si 0.78 -2.25 1.90", "Si 2.35 0.45 1.91"], "next_state_found": {"method": "HSE06, with r²SCAN's change to the finer mesh in its energy", "higher_by_eV": {"HSE06": 0.16}, "net_spin_μB": 0, "structure": "One F lies between the sites, with 4 Si at 1.88 to 1.93 Å, 6 C at 2.30 Å and 1 F at 2.43 Å. One F lies between the sites, with 3 Si at 1.89 Å, 6 C at 2.28 to 2.31 Å and 1 F at 2.43 Å. Those two atoms are 2.43 Å apart."}}], "search": {"charges_tried": [-4, -3, -2, -1, 0, 1, 2, 3, 4], "r2SCAN_relaxations_in_the_small_cell": 613, "r2SCAN_relaxations_in_the_main_cell": 51, "HSE06_relaxations": 20}, "host_crystal": {"lattice": "relaxed in r²SCAN", "primitive_cell_Å": ["3.0775 0.0000 0.0000", "-1.5388 2.6652 0.0000", "0.0000 0.0000 10.0765"], "atoms_Å": ["Si 0.0000 0.0000 10.0762", "Si 0.0000 0.0000 5.0380", "Si 0.0000 1.7768 2.5194", "Si 1.5388 0.8884 7.5577", "C 0.0000 0.0000 1.8885", "C 0.0000 0.0000 6.9268", "C 0.0000 1.7768 4.4143", "C 1.5388 0.8884 9.4526"], "static_permittivity_in_r2SCAN_xx_yy_zz": [9.7, 9.7, 10.4], "supercells": {"small": {"atoms": 96, "nearest_image_Å": 10.7}, "main": {"atoms": 160, "nearest_image_Å": 12.3, "matrix": [[0, 4, 0], [2, -1, -1], [-5, -2, 0]], "k_point": [0.188, 0.145, 0.25]}, "large": {"atoms": 320, "nearest_image_Å": 15.9}}}, "notes_on_the_results": {"notes_with_values_in_HSE06_unless_they_name_another_method": ["F_i–F_i(+2) has more of the host's atoms off their sites than at -2, so its further carriers may be held by the rearranged host as much as by the defect."]}, "run_times": ["search of many r²SCAN relaxations, four at a time, in the small cell, 11 runs (97 to 98 atoms): 612 to 2,542 s each on 16 vCPUs (AMD EPYC).", "r²SCAN relaxation, in the main cell, 52 runs: 28 to 190 s each on 8 vCPUs (AMD EPYC, Intel Xeon).", "HSE06 band edges, in the primitive cell (8 atoms): 8 s on 32 vCPUs (AMD EPYC).", "r²SCAN band edges, in the primitive cell, 2 runs (8 atoms): 6 to 10 s each on 32 vCPUs (AMD EPYC).", "HSE06 relaxation, in the main cell, 21 runs: 5 to 10 s each on one H100.", "r²SCAN single point, in the main cell on 2×2×2 k-points, 22 runs: 32 to 93 s each on 16 vCPUs (AMD EPYC, Intel Xeon).", "r²SCAN single point, in the main cell, 9 runs: 17 to 42 s each on 8 vCPUs (AMD EPYC, Intel Xeon).", "r²SCAN relaxation, in the large cell: 31 s on 32 vCPUs (AMD EPYC).", "r²SCAN relaxation, in the large cell, 4 runs: 4 to 6 s each on one H100."]}